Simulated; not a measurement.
{"formula": "TiOCl3", "space_group": "P2_1", "property": "electric field gradients and quadrupole couplings", "method": {"name": "r²SCAN+rVV10", "program": "dft", "known_error": "In our tests on 74 crystals, 83 quadrupole couplings of various elements lay typically 10% from the measured ones, and within 25% four times in five, though small ones can be far off."}, "notes": ["The gradients are for atoms at rest. Vzz is the tensor's principal value of largest size. A coupling is the size of eQVzz/h, for the isotope's tabulated quadrupole moment Q (Stone, IAEA, INDC(NDS)-0833, 2021). A site's number counts its element's sites in the structure's order.", "The remaining notes are on the crystal's structure and ground state.", "The gap of a halide in r²SCAN+rVV10 is typically 25 to 35% too narrow, by our tests."], "caution": "Some of these results are doubtful; see the notes after them.", "structure": {"cell": {"a": 3.74, "b": 14.394, "c": 9.02, "beta": 100.79}, "sites": [["Ti", "2a", -0.1409, 0, 0.2141], ["Ti", "2a", 0.5214, 0.534, 0.5194], ["O", "2a", -0.0431, 0.0334, 0.432], ["O", "2a", 0.6206, 0.5187, 0.7413], ["Cl", "2a", -0.2507, 0.0399, -0.0251], ["Cl", "2a", -0.1408, 0.847, 0.2168], ["Cl", "2a", 0.0358, 0.7719, 0.9355], ["Cl", "2a", 0.4573, 0.4109, 0.3757], ["Cl", "2a", 0.116, 0.7094, 0.7456], ["Cl", "2a", 0.4566, 0.665, 0.3932]], "relaxed_in": "r²SCAN+rVV10", "starting_structure": "a calculated one from the Alexandria database"}, "values": {"sites": {"Ti1": {"Vzz_1e21_V_per_m2": 7.16, "asymmetry": 0.2, "isotope": "49Ti", "quadrupole_coupling_size_MHz": 42.8, "highest_NQR_line_MHz": 9.13}, "Ti2": {"Vzz_1e21_V_per_m2": -5.37, "asymmetry": 0.42, "isotope": "49Ti", "quadrupole_coupling_size_MHz": 32.1, "highest_NQR_line_MHz": 6.75}, "O1": {"Vzz_1e21_V_per_m2": 1.03, "asymmetry": 0.76, "isotope": "17O", "quadrupole_coupling_size_MHz": 0.636, "highest_NQR_line_MHz": 0.175}, "O2": {"Vzz_1e21_V_per_m2": -1.27, "asymmetry": 0.81, "isotope": "17O", "quadrupole_coupling_size_MHz": 0.784, "highest_NQR_line_MHz": 0.214}, "Cl1": {"Vzz_1e21_V_per_m2": 5.5, "asymmetry": 0.18, "Vzz_axis": "towards a neighbouring Ti", "isotope": "35Cl", "quadrupole_coupling_size_MHz": 10.9, "highest_NQR_line_MHz": 5.47}, "Cl2": {"Vzz_1e21_V_per_m2": 7.12, "asymmetry": 0.54, "Vzz_axis": "towards a neighbouring Ti", "isotope": "35Cl", "quadrupole_coupling_size_MHz": 14.1, "highest_NQR_line_MHz": 7.37}, "Cl3": {"Vzz_1e21_V_per_m2": 58.6, "asymmetry": 0.01, "Vzz_axis": "towards a neighbouring Cl", "isotope": "35Cl", "quadrupole_coupling_size_MHz": 116, "highest_NQR_line_MHz": 57.8}, "Cl4": {"Vzz_1e21_V_per_m2": 6.97, "asymmetry": 0.27, "Vzz_axis": "towards a neighbouring Ti", "isotope": "35Cl", "quadrupole_coupling_size_MHz": 13.8, "highest_NQR_line_MHz": 6.97}, "Cl5": {"Vzz_1e21_V_per_m2": 50.2, "asymmetry": 0.11, "Vzz_axis": "towards a neighbouring Cl", "isotope": "35Cl", "quadrupole_coupling_size_MHz": 99.1, "highest_NQR_line_MHz": 49.6}, "Cl6": {"Vzz_1e21_V_per_m2": 6.73, "asymmetry": 0.32, "Vzz_axis": "towards a neighbouring Ti", "isotope": "35Cl", "quadrupole_coupling_size_MHz": 13.3, "highest_NQR_line_MHz": 6.76}}}, "ground_state": {"method": "r²SCAN+rVV10", "program": "dft", "energy_above_hull_meV_per_atom": 30, "magnetic_order": "none"}, "notes_on_the_results": {"notes": ["By Löwdin's projections, Cl2's p orbital along the axis of Vzz holds 1.66 electrons, and the two across it 1.82 each on average; Cl3's p orbital along the axis of Vzz holds 1.03 electrons, and the two across it 1.98 each on average; Cl5's p orbital along the axis of Vzz holds 1.12 electrons, and the two across it 1.96 each on average. These counts move charge from anions to cations, so they compare only between sites with like neighbours, and to about 0.03 electron. In our tests such counts followed large changes of a gradient, but not always those of about 10%.", "Where the asymmetry is near 1, Vzz's sign and axis say little.", "The remaining notes are on the crystal's structure and ground state.", "The crystal's relaxation moved far from the starting structure."]}, "run_times": {"this_property": ["r²SCAN+rVV10 single point with electric field gradients (20 atoms, 80 k-points): 29 s on 16 vCPUs (Intel Xeon).", "r²SCAN+rVV10 single point (20 atoms, 80 k-points): 36 s on 16 vCPUs (Intel Xeon).", "Together these used 17 vCPU-minutes."]}}